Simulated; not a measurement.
{"formula": "Ba2ZnSbN", "space_group": "P2_1/m", "property": "Seebeck coefficient against doping and temperature", "of": {"carriers": "electrons"}, "method": {"name": "Boltzmann equation at a constant relaxation time, on r²SCAN's bands with spin–orbit coupling and without rVV10", "program": "The DFT code and BoltzTraP2 26.3.1", "known_error": "In our tests on 18 doped crystals with gaps under 1 eV in r²SCAN, it missed 76 measured coefficients by 24 μV/K in the median, and nine in ten by under 100. Our checks add no k-points between the lines that a note describes, so a value can occasionally be off by several times what they show, above all where many bands cross near an edge, as in a supercell."}, "notes": ["The undoped values hang on the gap, and the coefficient above all on the assumption that electrons and holes have the same relaxation time. At 300 K they hold only for a perfect crystal, since a real one's defects can outnumber so few carriers.", "Each mass is that of one parabolic band with as many electrons and the same conductivity or Seebeck coefficient. Those are of the electrons alone, and count the undoped crystal's own among them.", "The values without an axis are for grains of all orientations side by side. In so low a symmetry the axes are the conductivity's principal ones, which are found anew at each doping and temperature.", "While one sign of carrier conducts, the coefficient depends on how the relaxation time changes with energy, and not on its length. The second set of values has scattering in proportion to the density of states, which in doped crystals missed measurements by more, nearly always falling short, and sometimes had the wrong sign.", "The highest power factor is sought among the dopings of 10¹⁷ to 10²¹ per cm³ that give the coefficient the carriers' own sign, and leave the Fermi level within 0.5 eV of the gap.", "Doping only moves the Fermi level in the static crystal's bands, which is crude at 10²¹ per cm³. Phonon drag and polarons are left out, and whether the crystal can be so doped or so heated isn't calculated.", "The remaining notes are on the crystal's structure and ground state.", "Without spin–orbit coupling, a narrow gap in r²SCAN+rVV10 of a compound of Sb, Te, Hg or Tl can be too wide as well as too narrow."], "caution": "Some of these results are doubtful; see the notes after them.", "structure": {"cell": {"a": 7.335, "b": 4.35, "c": 9.362, "beta": 108.84}, "sites": [["Ba", "2e", 0.1893, 0.25, 0.3709], ["Ba", "2e", 0.201, 0.25, 0.9654], ["Zn", "2e", 0.5541, 0.25, 0.7582], ["Sb", "2e", 0.6644, 0.25, 0.3005], ["N", "2e", 0.8281, 0.25, 0.831]], "relaxed_in": "r²SCAN+rVV10", "starting_structure": "a calculated one from the Alexandria database"}, "values": {"net_doping_per_cm3": [1e+18, 1e+19, 1e+20, 1e+21], "seebeck_coefficient_microvolt_per_K": {"300 K": [-582, -384, -191, -50], "600 K": [-444, -458, -265, -95], "900 K": [142, -257, -307, -128]}, "seebeck_coefficient_with_scattering_by_density_of_states_microvolt_per_K": {"300 K": [-556, -358, -166, -16], "600 K": [-102, -414, -226, -51], "900 K": [339, 54, -254, -84]}, "seebeck_coefficient_by_axis_microvolt_per_K": {"best conducting": {"300 K": [-576, -378, -184, -43], "600 K": [-278, -449, -253, -114], "900 K": [282, -116, -323, -150]}, "second": {"300 K": [-588, -390, -196, -61], "600 K": [-620, -468, -278, -77], "900 K": [-299, -450, -291, -102]}, "third": {"300 K": [-595, -398, -204, -39], "600 K": [-499, -463, -267, -81], "900 K": [-162, -327, -303, -118]}}, "conductivity_over_relaxation_time_1e18_per_ohm_m_s": {"300 K": [0.034, 0.34, 3.4, 30], "600 K": [0.041, 0.32, 3.2, 28], "900 K": [0.38, 0.42, 2.9, 26]}, "conductivity_over_relaxation_time_by_axis_1e18_per_ohm_m_s": {"best conducting": {"300 K": [0.054, 0.54, 5.3, 40], "600 K": [0.058, 0.47, 4.6, 39], "900 K": [0.84, 0.69, 4.0, 38]}, "second": {"300 K": [0.04, 0.4, 4.0, 40], "600 K": [0.051, 0.4, 4.0, 36], "900 K": [0.21, 0.46, 3.9, 31]}, "third": {"300 K": [0.0097, 0.097, 1.0, 9.7], "600 K": [0.012, 0.099, 0.99, 8.5], "900 K": [0.08, 0.12, 0.89, 7.5]}}, "undoped_seebeck_coefficient_microvolt_per_K": {"300 K": 536, "600 K": 278, "900 K": 192}, "undoped_seebeck_coefficient_with_scattering_by_density_of_states_microvolt_per_K": {"300 K": 941, "600 K": 494, "900 K": 353}, "undoped_seebeck_coefficient_by_axis_microvolt_per_K": {"best conducting": {"300 K": 851, "600 K": 453, "900 K": 313}, "second": {"300 K": -467, "600 K": -289, "900 K": -220}, "third": {"300 K": -141, "600 K": -185, "900 K": -188}}, "undoped_conductivity_over_relaxation_time_1e18_per_ohm_m_s": {"300 K": 3.1e-05, "600 K": 0.032, "900 K": 0.4}, "undoped_conductivity_over_relaxation_time_by_axis_1e18_per_ohm_m_s": {"best conducting": {"300 K": 6.8e-05, "600 K": 0.073, "900 K": 0.92}, "second": {"300 K": 1.7e-05, "600 K": 0.017, "900 K": 0.2}, "third": {"300 K": 6.5e-06, "600 K": 0.0067, "900 K": 0.077}}, "undoped_carriers_of_each_sign_per_cm3": {"300 K": 230000000000000.0, "600 K": 2.7e+17, "900 K": 3.6e+18}, "fermi_level_above_the_conduction_band_bottom_eV": {"300 K": [-0.11, -0.05, 0.02, 0.18], "600 K": [-0.28, -0.16, -0.03, 0.16], "900 K": [-0.35, -0.28, -0.1, 0.14]}, "conductivity_mass_in_electron_masses": {"300 K": [0.82, 0.82, 0.82, 0.94], "600 K": [0.87, 0.87, 0.88, 1.0], "900 K": [0.96, 0.96, 0.97, 1.1]}, "seebeck_mass_in_electron_masses": {"300 K": [2.0, 2.0, 1.9, 1.7], "600 K": [1.8, 1.8, 1.8, 1.7], "900 K": [1.7, 1.7, 1.7, 1.6]}, "highest_power_factor_over_relaxation_time_1e10_W_per_m_K2_s": {"300 K": 13, "600 K": 30, "900 K": 44}, "doping_at_that_power_factor_per_cm3": {"300 K": 2e+20, "600 K": 4e+20, "900 K": 6e+20}, "seebeck_coefficient_at_that_power_factor_microvolt_per_K": {"300 K": -155, "600 K": -155, "900 K": -167}, "gap_of_these_bands_eV": 0.62}, "ground_state": {"method": "r²SCAN+rVV10", "program": "dft", "energy_above_hull_meV_per_atom": 0, "magnetic_order": "none"}, "notes_on_the_results": {"notes": ["The undoped crystal's own electrons and holes change the coefficient by 10 μV/K or more up to 10¹⁸ per cm³ at 600 K and up to 10¹⁹ at 900 K, and the second set's often at heavier doping and lower temperature too. Those values, of which some even have their sign reversed, hang on the gap, and on giving electrons and holes the same relaxation time. r²SCAN usually makes a gap too narrow. HSE06 gives these bands a gap of 0.96 eV.", "The bands have a gap of 0.62 eV, against a gap of 0.64 eV without spin–orbit coupling.", "Within 0.3 eV of their bottom, the conduction bands have minima at a point near k = (0.37, 0.48, −0.33) (one valley), at the zone-boundary point k = (0.5, 0.5, −0.5) (one valley, 0.01 eV higher) and at Γ (one valley, 0.17 eV higher). Here k is in the reciprocal axes of the conventional cell. Valleys with a barrier of under 15 meV between them count as one. Where two bands cross, the interpolation can make the crossing look like a valley.", "The sums count the calculated bands' states within 1.2 eV of the band edges, with BoltzTraP2's limit on the Fermi function's argument (fd._FD_XMAX) set to 60. For the second set, our script finds the mean squared velocity at each energy in bins of 0.005 meV, on up to eight randomly shifted k-meshes.", "BoltzTraP2 interpolated the bands from 3,005 k-points that symmetry leaves distinct, and misses further points near the edges by about 1 meV. The crystal's lattice planes lie up to 8.9 Å apart, so each k-point near a band edge was put on a line of 16 across the zone, at right angles to those planes. As a check, the sums were repeated with lines of half as many, and with a Fourier series that is smoother from one line to the next, each time with other random shifts. That changes the given tables of Seebeck coefficients and conductivities by 5% or less, with a coefficient's size taken as at least 86 μV/K and at most 500."]}, "run_times": {"this_property": ["r²SCAN single point, 2 runs (10 atoms): 12 s (36 k-points) and 23 s (140 k-points) on 4 vCPUs (AMD EPYC).", "r²SCAN single point with band energies (10 atoms, 96 k-points, bands at 119 k-points): 12 s on 16 vCPUs (AMD EPYC).", "r²SCAN single point with band energies (10 atoms, 96 k-points, bands at 31 k-points): 24 s on 4 vCPUs (AMD EPYC).", "r²SCAN+SOC single point with band energies, 4 runs (10 atoms, 72 k-points): from 31 s (bands at 44 k-points) to 2.4 min (bands at 255 k-points) on 16 vCPUs, summing to 4.6 min.", "r²SCAN+SOC single point with band energies, 10 runs (10 atoms, 72 k-points): from 44 s to 5.6 min (both of those: bands at 231 k-points) on 16 vCPUs (Intel Xeon), summing to 28 min.", "BoltzTraP2, band interpolation and Boltzmann transport, 2 runs (10 atoms, 8 bands): 2.0 min (2,070 irreducible k-points) and 3.1 min (3,005 irreducible k-points) on 16 vCPUs (AMD EPYC).", "BoltzTraP2, band interpolation and Boltzmann transport (10 atoms, 8 bands, 3,005 irreducible k-points): 80 s on 4 vCPUs (AMD EPYC).", "BoltzTraP2, band interpolation and search for valleys (10 atoms, 8 bands, 700 irreducible k-points): 23 s on 4 vCPUs (AMD EPYC).", "Together these used 10 vCPU-hours."]}}